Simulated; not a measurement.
{"formula": "Mg3(BO3)(OH)3", "space_group": "P6_3/m", "property": "Bader charges", "method": {"name": "r²SCAN, with Bader's analysis of the density", "program": "our DFT code", "known_error": "In our tests on over 100 crystals, our DFT code's and VASP's mean charges of an element differed by 0.01 e in the median, and by about 0.3 e at most, in perchlorates, where our DFT code's match a calculation with all the electrons."}, "notes": ["Sites are numbered by element in the order of the structure's list, and are given only where an element's atoms differ by 0.05 e or more.", "A Bader charge is not an oxidation state: in a salt it's usually smaller, and in an alloy it also counts how the atoms share the space.", "Our own script averages the atoms' charges, and gives any maximum of the density on a bond between two like atoms of a non-metal or metalloid to those atoms.", "The remaining notes are on the crystal's structure and ground state.", "The gap in r²SCAN is typically 20 to 30% too narrow, by our tests."], "structure": {"cell": {"a": 9.013, "c": 3.15}, "sites": [["Mg", "6h", 0.3767, 0.0336, 0.25], ["H", "6h", 0.1712, 0.1667, 0.25], ["B", "2c", "1/3", "2/3", 0.25], ["O", "6h", 0.1572, 0.6013, 0.25], ["O", "6h", 0.292, 0.2064, 0.25]], "relaxed_in": "r²SCAN", "starting_structure": "a calculated one from the Materials Project"}, "values": {"mean_charges_e": {"Mg": 1.76, "H": 0.53, "B": 2.41, "O": -1.55}, "charges_of_unlike_sites_e": {"O1": -1.68, "O2": -1.42}, "mean_basin_volumes_Å3": {"Mg": 4.6, "H": 2.8, "B": 1.6, "O": 14.5}}, "ground_state": {"method": "r²SCAN", "program": "our DFT code", "energy_above_hull_meV_per_atom": 11, "magnetic_order": "none"}, "run_times": {"this_property": ["Our DFT code, r²SCAN single point with Bader charges (26 atoms, 192 k-points): 17 s on 4 vCPUs (AMD EPYC)."]}}